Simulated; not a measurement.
{"formula": "AlPO4", "space_group": "P2_1", "property": "Seebeck coefficient against doping and temperature", "of": {"carriers": "holes"}, "method": {"name": "Boltzmann equation at a constant relaxation time, on r²SCAN's bands with spin–orbit coupling", "program": "The DFT code and BoltzTraP2 26.3.1", "known_error": "In our only tests with gaps over 1 eV in r²SCAN, on three oxides and TiCoSb, whose gaps reach 2.2 eV, it fell short of all 14 measured coefficients, typically by a third. Our checks add no k-points between the lines that a note describes, so a value can occasionally be off by several times what they show, above all where many bands cross near an edge, as in a supercell."}, "notes": ["Each mass is that of one parabolic band with as many holes and the same conductivity or Seebeck coefficient.", "While one sign of carrier conducts, the coefficient depends on how the relaxation time changes with energy, and not on its length. The second set of values has scattering in proportion to the density of states, which in doped crystals missed measurements by more, nearly always falling short, and sometimes had the wrong sign.", "Doping only moves the Fermi level in the static crystal's bands, which is crude at 10²¹ per cm³. Phonon drag and polarons are left out, and whether the crystal can be so doped or so heated isn't calculated.", "The remaining notes are on the crystal's structure and ground state.", "A real form can lie above another if it is made at high pressure or temperature. DFT can also misrank two forms, as r²SCAN puts rutile above anatase, and hcp Co above bcc.", "The gap in r²SCAN is typically 20 to 30% too narrow, by our tests."], "caution": "Some of these results are doubtful; see the notes after them.", "values": {"net_doping_per_cm3": [1e+18, 1e+19, 1e+20, 1e+21], "seebeck_coefficient_microvolt_per_K": {"300 K": [713, 515, 317, 127], "600 K": [787, 588, 390, 197], "900 K": [828, 630, 431, 235]}, "seebeck_coefficient_with_scattering_by_density_of_states_microvolt_per_K": {"300 K": [694, 496, 297, 96], "600 K": [749, 551, 352, 155], "900 K": [789, 590, 392, 195]}, "seebeck_coefficient_by_axis_microvolt_per_K": {"best conducting": {"300 K": [718, 520, 322, 135], "600 K": [792, 594, 396, 202], "900 K": [827, 629, 430, 233]}, "second": {"300 K": [701, 502, 303, 102], "600 K": [756, 558, 359, 162], "900 K": [804, 606, 407, 213]}, "third": {"300 K": [null, null, null, null], "600 K": [993, 795, 595, 382], "900 K": [978, 780, 580, 374]}}, "conductivity_over_relaxation_time_1e18_per_ohm_m_s": {"300 K": [0.0084, 0.084, 0.83, 7.7], "600 K": [0.0068, 0.068, 0.67, 6.3], "900 K": [0.0054, 0.054, 0.54, 5.1]}, "conductivity_over_relaxation_time_by_axis_1e18_per_ohm_m_s": {"best conducting": {"300 K": [0.018, 0.18, 1.8, 17], "600 K": [0.015, 0.15, 1.5, 14], "900 K": [0.012, 0.12, 1.2, 11]}, "second": {"300 K": [0.0074, 0.074, 0.73, 6.4], "600 K": [0.005, 0.049, 0.49, 4.2], "900 K": [0.0035, 0.035, 0.34, 3.1]}, "third": {"300 K": [null, null, null, null], "600 K": [0.00033, 0.0033, 0.034, 0.42], "900 K": [0.00061, 0.0061, 0.062, 0.68]}}, "fermi_level_below_the_valence_band_top_eV": {"300 K": [-0.16, -0.1, -0.04, 0.04], "600 K": [-0.37, -0.25, -0.13, 0.0], "900 K": [-0.6, -0.42, -0.24, -0.05]}, "conductivity_mass_in_electron_masses": {"300 K": [3.4, 3.4, 3.4, 3.6], "600 K": [4.2, 4.2, 4.2, 4.5], "900 K": [5.2, 5.2, 5.2, 5.5]}, "seebeck_mass_in_electron_masses": {"300 K": [5.5, 5.5, 5.4, 4.8], "600 K": [4.9, 4.8, 4.8, 4.7], "900 K": [4.4, 4.4, 4.4, 4.3]}, "highest_power_factor_over_relaxation_time_1e10_W_per_m_K2_s": {"300 K": 13, "600 K": 24, "900 K": 28}, "doping_at_that_power_factor_per_cm3": {"300 K": 6e+20, "600 K": 1e+21, "900 K": 1e+21}, "seebeck_coefficient_at_that_power_factor_microvolt_per_K": {"300 K": 172, "600 K": 197, "900 K": 235}, "gap_of_these_bands_eV": 6.29}, "structure": {"cell": {"a": 4.982, "b": 8.299, "c": 5.09, "beta": 119.03}, "sites": [["Al", "2a", 0.0743, 0, 0.3319], ["P", "2a", 0.2536, 0.6258, 0.3234], ["O", "2a", 0.0687, 0.5162, 0.418], ["O", "2a", 0.1501, 0.7994, 0.308], ["O", "2a", 0.203, 0.5718, 1.0158], ["O", "2a", 0.4049, 0.1149, 0.4502]], "relaxed_in": "r²SCAN", "starting_structure": "a calculated one from the Materials Project"}, "ground_state": {"method": "r²SCAN", "program": "dft", "energy_above_hull_meV_per_atom": 10, "magnetic_order": "none"}, "notes_on_the_results": {"notes": ["The bands have a gap of 6.29 eV, against a gap of 6.29 eV without spin–orbit coupling.", "Within 0.3 eV of their top, the valence bands have maxima at the zone-boundary point k = (0, 0, 0.5) (one valley), at Γ (one valley, 0.14 eV lower), at a point near k = (0.02, 0.42, −0.05) (one valley, in one spin–orbit branch, 0.29 eV lower) and at the zone-boundary point k = (0, 0.5, 0) (one valley, in one spin–orbit branch, 0.30 eV lower). Here k is in the reciprocal axes of the conventional cell. Valleys with a barrier of under 15 meV between them count as one. Where the coupling parts the spins, a valley that is named for a point may lie beside it. Where two bands cross, the interpolation can make the crossing look like a valley.", "The sums count the calculated bands' states within 1.2 eV of the band edges, with BoltzTraP2's limit on the Fermi function's argument (fd._FD_XMAX) set to 60. For the second set, our script finds the mean squared velocity at each energy in bins of 0.005 meV, on up to eight randomly shifted k-meshes.", "BoltzTraP2 interpolated the bands from 914 k-points that symmetry leaves distinct, and misses further points near the edges by about 1 meV. The crystal's lattice planes lie up to 8.3 Å apart, so each k-point near a band edge was put on a line of 12 across the zone, at right angles to those planes. As a check, the sums were repeated with lines of half as many, and with a Fourier series that is smoother from one line to the next, each time with other random shifts. That changes the given tables of Seebeck coefficients and conductivities by 4% or less, with a coefficient's size taken as at least 86 μV/K and at most 500. Any that it changes by over 5%, or doesn't give, is null, as is an axis's coefficient wherever its conductivity is. So is any mass or power factor that rests on one, or itself changes by over 10%, or whose best doping isn't settled.", "The values without an axis are for grains of all orientations side by side. In so low a symmetry the axes are the conductivity's principal ones, which are found anew at each doping and temperature. It can conduct under 5% as well along the third as it does at best, so the coefficient there is of little use.", "The highest power factor is sought among the dopings of 10¹⁷ to 10²¹ per cm³ that give the coefficient the carriers' own sign, and leave the Fermi level within 0.5 eV of the gap. At 600 and 900 K it is still rising at one of those limits.", "The remaining notes are on the crystal's structure and ground state.", "The crystal lies 10 meV per atom above another structure of this formula, a measured one (COD 9010367) in space group P3_121."]}, "run_times": {"this_property": ["r²SCAN+SOC single point with band energies, 3 runs (12 atoms, 48 k-points): from 16 s (bands at 74 k-points) to 24 s (bands at 211 k-points) on 16 vCPUs, summing to 59 s.", "r²SCAN+SOC single point with band energies, 3 runs (12 atoms, 48 k-points): from 39 s (bands at 211 k-points) to 2.7 min (bands at 210 k-points) on 16 vCPUs (Intel Xeon), summing to 4.7 min.", "BoltzTraP2, band interpolation and Boltzmann transport, 3 runs (12 atoms, 16 bands): from 37 s (914 irreducible k-points) to 46 s (523 irreducible k-points) on 4 vCPUs (Intel Xeon), summing to 2.0 min.", "BoltzTraP2, band interpolation and search for valleys (12 atoms, 16 bands, 288 irreducible k-points): 4 s on 4 vCPUs (Intel Xeon).", "Together these used 99 vCPU-minutes."]}}